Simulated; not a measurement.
{"formula": "LaSc2O4", "space_group": "Cmcm", "property": "band gap", "method": {"name": "HSE06, without phonons or spin–orbit coupling", "program": "dft", "known_error": "In our tests HSE06 closed several narrow gaps, of up to 0.3 eV, and an optical one of 0.75 eV. A zero can also be false where the real crystal has a lower symmetry."}, "notes": ["The calculation keeps the crystal's symmetry, so it could miss a gap that needs orbitals or charges to order, or atoms to pair."], "structure": {"cell": {"a": 3.218, "b": 10.473, "c": 10.577}, "sites": [["La", "4c", 0, 0.117, 0.25], ["Sc", "8f", 0, 0.3685, 0.0666], ["O", "4a", 0, 0, 0], ["O", "4c", 0, 0.4426, 0.25], ["O", "8f", 0, 0.2678, 0.6072]], "relaxed_in": "r²SCAN", "starting_structure": "a calculated one from the Alexandria database"}, "values": {"band_gap_eV": 0.0}, "ground_state": {"method": "r²SCAN", "program": "dft", "energy_above_hull_meV_per_atom": 71, "band_gap_eV": 0.0, "magnetic_order": "none"}, "run_times": {"this_property": ["HSE06 single point with band energies (14 atoms, 96 k-points, bands at 7 k-points): 2.6 min on 16 vCPUs (AMD EPYC)."]}}